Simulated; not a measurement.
{"formula": "C9H5F3Hg", "space_group": "P2_12_12_1", "property": "Bader charges", "method": {"name": "r²SCAN+rVV10, with Bader's analysis of an all-electron density by linearised augmented plane waves (LAPW), on the structure that was relaxed by PAW", "program": "dft", "known_error": "We give no figure for the error by LAPW, which is used since the crystal has a C–C bond under 1.3 Å. How the electrons of a short C–C bond, triple or double, are divided between its two carbons is sensitive to the method and the basis, so those carbons' own charges are less sure than an element's mean."}, "notes": ["Sites are numbered by element in the order of the structure's list, and are given only where an element's atoms differ by 0.05 e or more.", "A Bader charge is not an oxidation state: in a salt it's usually smaller, and in an alloy it also counts how the atoms share the space.", "Our own script averages the atoms' charges, and gives any maximum of the density on a bond between two like atoms of a non-metal or metalloid to those atoms.", "The values leave out spin–orbit coupling.", "The remaining notes are on the crystal's structure and ground state.", "In a crystal of molecules, the gap in r²SCAN+rVV10 was typically 35 to 45% narrower than by G₀W₀ in our tests.", "With spin–orbit coupling a gap in r²SCAN+rVV10 is usually too narrow, so it needn't be nearer the real one than the gap without."], "caution": "The crystal's structure or ground state is in some doubt; see the notes after the results.", "structure": {"cell": {"a": 5.667, "b": 8.291, "c": 17.924}, "sites": [["Hg", "4a", 0.2187, 0.2584, 0.1183], ["C", "4a", 0.0204, 0.8615, 0.5621], ["C", "4a", 0.0496, 0.8598, 0.3209], ["C", "4a", 0.0704, 0.8289, 0.2445], ["C", "4a", 0.0728, 0.0121, 0.7391], ["C", "4a", 0.1242, 0.4581, 0.9602], ["C", "4a", 0.0943, 0.9791, 0.815], ["C", "4a", 0.2184, 0.9568, 0.3557], ["C", "4a", 0.2094, 0.4164, 0.4789], ["C", "4a", 0.2418, 0.1073, 0.7038], ["H", "4a", -0.0341, 0.9024, 0.8422], ["H", "4a", 0.0586, 0.254, 0.2839], ["H", "4a", 0.0757, 0.464, 0.792], ["H", "4a", 0.2055, 0.9826, 0.4148], ["H", "4a", 0.2268, 0.1326, 0.6447], ["F", "4a", 0.0156, 0.9707, 0.0192], ["F", "4a", 0.2156, 0.2952, 0.4289], ["F", "4a", 0.2476, 0.6497, 0.0465]], "relaxed_in": "r²SCAN+rVV10", "starting_structure": "a measured one from the Crystallography Open Database"}, "values": {"mean_charges_e": {"Hg": 0.66, "C": 0.13, "H": 0.04, "F": -0.67}, "charges_of_unlike_sites_e": {"C1": 0.05, "C2": -0.2, "C3": -0.02, "C4": -0.04, "C5": -0.45, "C6": -0.04, "C7": -0.01, "C8": 1.89, "C9": -0.04}, "mean_basin_volumes_Å3": {"Hg": 27.2, "C": 11.6, "H": 6.7, "F": 15.0}}, "ground_state": {"method": "r²SCAN+rVV10", "program": "dft", "energy_above_hull_meV_per_atom": 409, "magnetic_order": "none"}, "notes_on_the_results": {"notes": ["The remaining notes are on the crystal's structure and ground state.", "Its volume ends 6% smaller than in the measured structure from which it began. The calculation leaves out thermal and zero-point expansion.", "The ground state's band edges weren't searched for again with spin–orbit coupling, so its gap with that may be too wide."]}, "run_times": {"this_property": ["r²SCAN+rVV10 all-electron LAPW single point with Bader charges (72 atoms, 60 k-points): 11 min on 16 vCPUs (Intel Xeon)."]}}